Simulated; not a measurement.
{"formula": "Ni5Pt2Cu", "space_group": "I4/mmm", "property": "optical response and colour of a metal", "method": {"name": "r²SCAN", "program": "dft", "known_error": "In our tests on 21 metals, its reflectance near 633 nm missed the measured one by 4 percentage points in the median, but by 19 to 28 in copper, TiN and AuAl₂, and in an earlier test by 38 in VN."}, "notes": ["The spectrum is that of independent particles, without local fields or spin–orbit coupling. The free electrons' damping isn't calculated, but taken as 0.1 eV. The transitions between bands are smeared by 0.1 eV, and their lifetimes, which would smooth peaks and dips, are left out.", "A reflectance is a flat surface's at normal incidence, and the colour is that of its mirror reflection in daylight. They and ε are means over polarisations. The film is free-standing and has that mean ε, and the sunlight is AM1.5G. The sphere is far smaller than the wavelength, and a value for a range is a mean over photon energy.", "These are the figures of the magnetic order that is given, and can change much with that order. The plasma energy and colour can be far off if the moments are false.", "The lowest plasmon is taken as the first energy at which ε₁ rises through zero with an ε₂ under 2, or under 5 if that zero is sharp.", "The remaining notes are on the crystal's structure and ground state.", "r²SCAN can give a metal moments that are too large, or that the real one lacks, and can choose the wrong order."], "structure": {"cell": {"a": 3.744, "c": 13.67}, "sites": [["Ni", "2a", 0, 0, 0], ["Ni", "8g", 0, 0.5, 0.1164], ["Pt", "4e", 0, 0, 0.2505], ["Cu", "2b", 0, 0, 0.5]], "relaxed_in": "r²SCAN", "starting_structure": "a calculated one from the Alexandria database"}, "values": {"unscreened_plasma_energy_of_free_electrons_eV": 5.74, "least_unscreened_plasma_energy_over_polarisations_eV": 5.21, "polarisation_of_plasmon_and_onset": "across c", "lowest_plasmon_eV": null, "interband_onset_eV": null, "reflectance_percent": {"450 nm": 64, "550 nm": 69, "633 nm": 72, "650 nm": 73}, "permittivity_at_633_nm": {"ε1": -17, "ε2": 20}, "interband_ε2": {"0.5 eV": 101, "0.75 eV": 50, "1 eV": 44, "1.25 eV": 37, "1.5 eV": 30, "2 eV": 19, "3 eV": 11, "5 eV": 5.6}, "plasmonic_quality_−ε1/ε2_at_633_nm": 0.83, "colour_CIELAB": {"L*": 87, "a*": 1, "b*": 4, "C*": 4}, "sunlight_absorbed_by_an_opaque_piece_percent": 26, "daylight_through_a_10_nm_film_percent": 22, "width_of_hyperbolic_range_eV": 0.0, "absorption_of_a_small_sphere_in_water_um2_per_um3": {"400 to 700 nm": 15, "700 to 1350 nm": 3.0}, "mean_interband_ε2_from_800_to_2500_nm": 47}, "ground_state": {"method": "r²SCAN", "program": "dft", "energy_above_hull_meV_per_atom": 96, "magnetic_order": "ferromagnetic"}, "notes_on_the_results": {"notes": ["The free electrons' plasma energy is 5.74 eV (6.0 across c and 5.2 along c). The plasmon is given for light polarised across c, where the crystal conducts best. That polarisation's ε₁ first rises through zero at 9.40 eV, but with an ε₂ of 2.6 that is too damped to count as a plasmon. With such a loss a zero counts only if its width is under a fifth of its energy, and this one's width is 4.78 eV. That polarisation has no plasmon up to 24 eV.", "For light polarised across c, the ε₂ of the transitions between bands is already over 1 at 0.3 eV, the lowest energy that is looked at, so no onset is given.", "At 633 nm, depending on the polarisation, it reflects 73% across c and 71% along c, a contrast of 3 points by the unrounded values.", "The absorption of a small sphere of it in water has no strong, clear peak between 0.5 and 5 eV, but rises to 87 μm² per μm³ by 5 eV. The sphere's plasmon needs ε₁ near −3.5 and a small ε₂.", "From 7.64 eV to 8 eV, the highest that is looked at, ε₁ is negative for one polarisation and positive for another. But to count as hyperbolic it has to be larger in size than ε₂ in both, and no such range is 0.05 eV wide. Within that stretch it comes nearest at 7.96 eV, where ε is −0.16 + 3.3i across c and 0.18 + 3.6i along c."]}, "run_times": {"this_property": ["r²SCAN single point with independent-particle optics (8 atoms, 1,024 k-points, 512-point k-mesh for the optics, 143 bands, k·p interpolation between the k-points, spin-polarised): 7.8 min on 4 vCPUs (Intel Xeon)."]}}